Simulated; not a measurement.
{"material": "amorphous Al₀.₈Y₀.₂O₁.₂₉N₀.₁₄ on AlGaAs₂", "family": "amorphous insulators on silicon, germanium and other cubic channels", "design": {"channel": "AlGaAs2", "host": "Al", "guest": "Y", "share": 0.2, "nitrogen": 0.1}, "what": "one periodic stack of amorphous Al₀.₈Y₀.₂O₁.₂₉N₀.₁₄ and AlGaAs₂(001), with two interfaces", "formula": "Al72Ga24Y12As40N10O87", "method": "A stack is periodic, with two abrupt interfaces on AlGaAs₂(001), and has no native oxide, interlayer, hydrogen or fixed charge. Both of the channel's faces end in Al and Ga. The insulator has just enough extra anions to take the electrons of the faces' cut bonds. The channel is an unstrained, ordered cell of eight atoms, and not a random alloy. The insulator was melted and quenched between the faces by the learned potential PET-MAD, with every mass set to 25 u, under restraints that keep the channel whole, its back bonds free of anions, the anions apart and the film unpolarised. Then r²SCAN relaxed it for up to about eight steps at one k-point, with the channel's inner planes held, and lined up the two sides by the potentials at their atoms. The insulator's edges are medians over 6 cells of the glass alone, which PET-MAD quenched and r²SCAN relaxed. They are from PBE0 with 1/ε∞ of exact exchange, in one snapshot of PET-MAD's zero-point and 300 K vibrations. The channel's edges are HSE06's at r²SCAN's lattice, with the valence edge raised as spin–orbit coupling raises r²SCAN's. The code is our DFT code, but for the channel's lattice and spin–orbit shift and the glass's ε∞, which are VASP's.", "check_against_measurements": {"summary": "This method failed its check, against internal photoemission from one group on 12 channels and photoemission from seven groups on silicon. Between channels, a change in the insulator's conduction edge over the channel's valence edge was 0.68 eV off (root mean square), where 0.5 was allowed and predicting no change gives 0.70. A change of insulator was 0.69 eV off for electrons, against 0.64, and 0.87 for holes, against 0.92. Without silica, both were about twice as far off as predicting no change. Against internal photoemission, the conduction edges of insulators other than silica lay 0.5 eV too low on silicon, on average, and 0.5 eV too high on germanium. Barriers for holes were 0.7 eV too high on average, and Al₂O₃'s and HfO₂'s on silicon 0.9 to 2.3 eV too high. Nine of the alloy channels weren't compared, SiGe among them. The channel's gap, which the barrier for electrons subtracts, is unchecked, as are the density, the permittivity and the bonds.", "properties": {}}, "caveats": ["The potential feels no long-range field, and it sets where the ions near the interface end up, and so the interface's dipole. Melting eight pairs again in r²SCAN moved their mean barriers by up to 0.7 eV, and the standard errors leave that out.", "A stack has a gap if r²SCAN gives it over 0.3 eV at its one k-point. The others are averaged in, and the mean is unsound if they are the majority.", "By our own rule, a cell is partly crystallised if its cations' strongest Bragg peak is over half a perfect crystal's. Glassy ones have 0.15 to 0.4 of it, and some lie between.", "The hybrid's gaps of these glasses can miss those of real films by about 2 eV either way. Silica's is 9.9 eV against a measured 8.9 (Afanas'ev and Stesmans, 2000)."], "this_stack": {"electron_barrier_ev": 1.452, "hole_barrier_ev": 2.906, "r2scan_gap_at_one_k_point_ev": 1.968}, "mean_of_all_stacks": {"electron_barrier_ev": 1.292, "hole_barrier_ev": 3.066, "percent_with_a_gap": 100.0}, "partly_crystallised": false, "strongest_bragg_peak_of_the_cations": 0.17, "mean_atom_of_the_channel_faces": {"bonds_to_insulator_anions": 2.0, "bonds_to_insulator_cations": 0.125, "bonds_along_the_face": 0.0, "share_with_under_four_bonds": 0.0}, "largest_force_left_ev_angstrom": 0.077, "quench_ps": 13.8, "structure_from_learned_potential": {"lattice_angstrom": [[11.347, 0.0, 0.0], [0.0, 11.347, 0.0], [0.0, 0.0, 31.831]], "sites_fractional": [["Al", 0.0499, 0.0289, 0.4569], ["Ga", 0.239, 0.2421, 0.4292], ["Al", 0.0334, 0.5232, 0.4606], ["Ga", 0.2466, 0.7292, 0.4426], ["Al", 0.5016, 0.0181, 0.4316], ["Ga", 0.7223, 0.2214, 0.4476], ["Al", 0.5328, 0.5344, 0.4557], ["Ga", 0.7459, 0.7339, 0.447], ["As", 0.1012, 0.3833, 0.4021], ["As", 0.3764, 0.1328, 0.3878], ["As", 0.1295, 0.8799, 0.4051], ["As", 0.3887, 0.6178, 0.4027], ["As", 0.6246, 0.38, 0.4067], ["As", 0.8841, 0.12, 0.4088], ["As", 0.6315, 0.8695, 0.4], ["As", 0.8932, 0.6241, 0.4081], ["Al", 0.9907, 0.2482, 0.358], ["Ga", 0.2483, 0.9943, 0.3545], ["Al", 0.003, 0.7544, 0.3588], ["Ga", 0.2485, 0.4964, 0.3589], ["Al", 0.5093, 0.2639, 0.3545], ["Ga", 0.7576, 0.9999, 0.3586], ["Al", 0.5013, 0.7495, 0.3564], ["Ga", 0.7564, 0.4998, 0.3602], ["As", 0.1246, 0.125, 0.3119], ["As", 0.3754, 0.375, 0.3119], ["As", 0.1246, 0.625, 0.3119], ["As", 0.3754, 0.875, 0.3119], ["As", 0.6246, 0.125, 0.3119], ["As", 0.8754, 0.375, 0.3119], ["As", 0.6246, 0.625, 0.3119], ["As", 0.8754, 0.875, 0.3119], ["Al", 0.0, 0.0, 0.2674], ["Ga", 0.25, 0.25, 0.2674], ["Al", 0.0, 0.5, 0.2674], ["Ga", 0.25, 0.75, 0.2674], ["Al", 0.5, 0.0, 0.2674], ["Ga", 0.75, 0.25, 0.2674], ["Al", 0.5, 0.5, 0.2674], ["Ga", 0.75, 0.75, 0.2674], ["As", 0.1246, 0.375, 0.2228], ["As", 0.3754, 0.125, 0.2228], ["As", 0.1246, 0.875, 0.2228], ["As", 0.3754, 0.625, 0.2228], ["As", 0.6246, 0.375, 0.2228], ["As", 0.8754, 0.125, 0.2228], ["As", 0.6246, 0.875, 0.2228], ["As", 0.8754, 0.625, 0.2228], ["Al", 0.0, 0.25, 0.1782], ["Ga", 0.25, 0.0, 0.1782], ["Al", 0.0, 0.75, 0.1782], ["Ga", 0.25, 0.5, 0.1782], ["Al", 0.5, 0.25, 0.1782], ["Ga", 0.75, 0.0, 0.1782], ["Al", 0.5, 0.75, 0.1782], ["Ga", 0.75, 0.5, 0.1782], ["As", 0.1246, 0.125, 0.1337], ["As", 0.3754, 0.375, 0.1337], ["As", 0.1246, 0.625, 0.1337], ["As", 0.3754, 0.875, 0.1337], ["As", 0.6246, 0.125, 0.1337], ["As", 0.8754, 0.375, 0.1337], ["As", 0.6246, 0.625, 0.1337], ["As", 0.8754, 0.875, 0.1337], ["Al", 0.9969, 0.0058, 0.0906], ["Ga", 0.2517, 0.2517, 0.0882], ["Al", 0.0008, 0.5006, 0.0865], ["Ga", 0.2495, 0.7521, 0.0893], ["Al", 0.4938, 0.0072, 0.0877], ["Ga", 0.7474, 0.2562, 0.0889], ["Al", 0.5002, 0.4998, 0.0912], ["Ga", 0.7527, 0.7495, 0.0884], ["As", 0.1275, 0.3719, 0.0426], ["As", 0.3799, 0.1393, 0.0382], ["As", 0.1212, 0.8823, 0.0472], ["As", 0.3856, 0.6302, 0.0484], ["As", 0.6215, 0.3832, 0.0442], ["As", 0.8867, 0.1454, 0.046], ["As", 0.6245, 0.8819, 0.0457], ["As", 0.8829, 0.6343, 0.0388], ["Al", 0.025, 0.2384, 0.9916], ["Ga", 0.2248, 0.0262, 0.0033], ["Al", 0.9815, 0.7965, 0.9966], ["Ga", 0.2697, 0.4927, 0.0058], ["Al", 0.4836, 0.2935, 0.9925], ["Ga", 0.7656, 0.0079, 0.0109], ["Al", 0.5263, 0.7368, 0.0017], ["Ga", 0.7291, 0.5278, 0.0008], ["O", 0.0752, 0.9574, 0.7794], ["O", 0.2704, 0.4577, 0.5374], ["O", 0.3101, 0.7523, 0.4986], ["O", 0.0014, 0.0777, 0.6218], ["Al", 0.1314, 0.374, 0.7624], ["Al", 0.3046, 0.6925, 0.8441], ["Y", 0.0897, 0.9853, 0.9182], ["N", 0.2425, 0.3656, 0.7215], ["Al", 0.6731, 0.6901, 0.9172], ["Y", 0.4496, 0.1638, 0.5916], ["O", 0.8657, 0.5691, 0.5824], ["Y", 0.5954, 0.1557, 0.697], ["O", 0.8404, 0.4582, 0.8528], ["O", 0.9726, 0.3308, 0.9551], ["N", 0.9341, 0.6561, 0.8038], ["Al", 0.3835, 0.889, 0.5047], ["O", 0.1553, 0.4897, 0.7999], ["O", 0.2956, 0.9923, 0.5369], ["Al", 0.0371, 0.7151, 0.8449], ["O", 0.6065, 0.0954, 0.4637], ["O", 0.8668, 0.8933, 0.9805], ["O", 0.368, 0.2282, 0.5279], ["Al", 0.2601, 0.2242, 0.694], ["Al", 0.5805, 0.9125, 0.8815], ["Y", 0.8134, 0.6563, 0.7347], ["Al", 0.8229, 0.9945, 0.756], ["O", 0.9416, 0.2819, 0.6746], ["Al", 0.8762, 0.9175, 0.5285], ["O", 0.5424, 0.6751, 0.8888], ["O", 0.6133, 0.8861, 0.8282], ["Al", 0.0034, 0.528, 0.5618], ["O", 0.5725, 0.2721, 0.6333], ["O", 0.0817, 0.7129, 0.7371], ["O", 0.087, 0.3539, 0.8675], ["O", 0.0649, 0.7842, 0.9511], ["Y", 0.5249, 0.5181, 0.8346], ["O", 0.7766, 0.1273, 0.6732], ["O", 0.4668, 0.4295, 0.7783], ["O", 0.444, 0.9436, 0.8975], ["O", 0.2949, 0.8463, 0.744], ["Y", 0.7579, 0.4761, 0.5221], ["O", 0.1763, 0.2686, 0.648], ["Al", 0.0782, 0.0965, 0.7542], ["N", 0.0749, 0.5993, 0.8839], ["Al", 0.6468, 0.8425, 0.7076], ["O", 0.5918, 0.6985, 0.5685], ["O", 0.3222, 0.6686, 0.5738], ["N", 0.6846, 0.7172, 0.6703], ["O", 0.7741, 0.8143, 0.5036], ["O", 0.7514, 0.459, 0.949], ["O", 0.1752, 0.7303, 0.8129], ["O", 0.0957, 0.2344, 0.7846], ["Al", 0.3788, 0.4442, 0.7344], ["O", 0.6795, 0.0608, 0.7657], ["O", 0.3605, 0.6018, 0.724], ["Al", 0.8435, 0.2234, 0.7121], ["O", 0.3948, 0.4127, 0.9774], ["O", 0.3815, 0.7845, 0.6624], ["Y", 0.0714, 0.4323, 0.6687], ["Al", 0.6664, 0.1524, 0.9166], ["O", 0.0393, 0.8576, 0.8636], ["O", 0.1001, 0.1101, 0.9763], ["N", 0.4285, 0.6984, 0.8092], ["O", 0.9059, 0.8795, 0.5801], ["O", 0.2264, 0.5785, 0.9582], ["O", 0.1591, 0.6074, 0.4738], ["Al", 0.3667, 0.3691, 0.5035], ["Al", 0.0343, 0.2326, 0.8385], ["O", 0.7535, 0.2846, 0.5011], ["O", 0.7849, 0.8562, 0.7345], ["Al", 0.5776, 0.7566, 0.8024], ["O", 0.7225, 0.2779, 0.8904], ["O", 0.2572, 0.9536, 0.9523], ["O", 0.9313, 0.6199, 0.6738], ["Al", 0.0611, 0.7119, 0.6806], ["Al", 0.2202, 0.3626, 0.5813], ["O", 0.7133, 0.2875, 0.7309], ["N", 0.8108, 0.2545, 0.5918], ["O", 0.884, 0.224, 0.8281], ["Al", 0.7761, 0.3248, 0.8387], ["O", 0.961, 0.4889, 0.5087], ["Y", 0.9343, 0.4646, 0.9118], ["Al", 0.6246, 0.025, 0.5133], ["Al", 0.2347, 0.6246, 0.5249], ["Y", 0.3413, 0.9655, 0.6866], ["O", 0.1636, 0.1348, 0.4729], ["O", 0.276, 0.752, 0.8975], ["O", 0.6814, 0.6442, 0.8121], ["O", 0.0845, 0.4307, 0.5953], ["O", 0.5769, 0.2501, 0.9499], ["O", 0.543, 0.8884, 0.5176], ["Al", 0.7489, 0.1885, 0.5461], ["N", 0.4714, 0.5505, 0.6469], ["O", 0.806, 0.6511, 0.8933], ["O", 0.1915, 0.0982, 0.7167], ["Al", 0.6917, 0.0204, 0.8193], ["Al", 0.2422, 0.1368, 0.521], ["Y", 0.4107, 0.5736, 0.9281], ["O", 0.5509, 0.7836, 0.7472], ["O", 0.0276, 0.8526, 0.6652], ["Al", 0.8144, 0.5991, 0.635], ["Al", 0.3993, 0.7303, 0.7535], ["O", 0.6844, 0.8482, 0.9169], ["O", 0.0729, 0.0921, 0.8581], ["Al", 0.1547, 0.8286, 0.7678], ["O", 0.5315, 0.4458, 0.8986], ["O", 0.9231, 0.1082, 0.7401], ["Al", 0.358, 0.8596, 0.9286], ["N", 0.6473, 0.6303, 0.4806], ["Al", 0.0136, 0.913, 0.6157], ["O", 0.648, 0.0593, 0.8722], ["Al", 0.9655, 0.9823, 0.8439], ["Al", 0.4683, 0.3853, 0.6497], ["Al", 0.1634, 0.484, 0.8563], ["O", 0.6614, 0.3781, 0.808], ["O", 0.1726, 0.2102, 0.5659], ["O", 0.2489, 0.0508, 0.6258], ["O", 0.8989, 0.9979, 0.8973], ["O", 0.7251, 0.0585, 0.9551], ["Al", 0.8136, 0.6068, 0.8391], ["O", 0.4263, 0.762, 0.9626], ["Y", 0.4747, 0.5404, 0.572], ["Al", 0.8807, 0.1793, 0.6345], ["O", 0.6331, 0.6504, 0.9731], ["Al", 0.6186, 0.5632, 0.677], ["O", 0.9976, 0.9577, 0.4995], ["O", 0.3989, 0.155, 0.6823], ["O", 0.02, 0.4686, 0.7383], ["O", 0.6339, 0.4268, 0.5686], ["Al", 0.6179, 0.3982, 0.754], ["N", 0.7279, 0.4739, 0.6504], ["O", 0.777, 0.0415, 0.5259], ["O", 0.5602, 0.9544, 0.684], ["Al", 0.1361, 0.1507, 0.6163], ["O", 0.3863, 0.9547, 0.4576], ["O", 0.5961, 0.134, 0.5518], ["N", 0.1798, 0.6266, 0.6535], ["O", 0.4815, 0.4723, 0.5032], ["Al", 0.2872, 0.9412, 0.5898], ["O", 0.4947, 0.3699, 0.7046], ["O", 0.313, 0.5397, 0.864], ["Al", 0.6448, 0.3766, 0.923], ["Al", 0.1515, 0.6783, 0.9255], ["O", 0.841, 0.975, 0.8117], ["O", 0.3654, 0.3544, 0.6067], ["Al", 0.3396, 0.6348, 0.6686], ["Y", 0.542, 0.8019, 0.6247], ["O", 0.4384, 0.955, 0.6022], ["Al", 0.635, 0.7537, 0.5198], ["Al", 0.1882, 0.6968, 0.6012], ["O", 0.3292, 0.3523, 0.4532], ["O", 0.1056, 0.6433, 0.5574], ["Al", 0.8027, 0.9377, 0.9316], ["Al", 0.7018, 0.3587, 0.6131], ["O", 0.1626, 0.8521, 0.5968], ["Al", 0.0548, 0.5899, 0.773], ["O", 0.6585, 0.5389, 0.7322]]}, "structure_after_r2scan": {"lattice_angstrom": [[11.347, 0.0, 0.0], [0.0, 11.347, 0.0], [0.0, 0.0, 31.831]], "sites_fractional": [["Al", 0.0431, 0.0231, 0.4552], ["Ga", 0.2333, 0.238, 0.4289], ["Al", 0.0258, 0.5184, 0.46], ["Ga", 0.2413, 0.7233, 0.4425], ["Al", 0.4968, 0.0098, 0.4309], ["Ga", 0.7168, 0.2143, 0.4478], ["Al", 0.5272, 0.5271, 0.455], ["Ga", 0.742, 0.7288, 0.4468], ["As", 0.0972, 0.3796, 0.4017], ["As", 0.3733, 0.1303, 0.3884], ["As", 0.1278, 0.8755, 0.4048], ["As", 0.3847, 0.6147, 0.4026], ["As", 0.6233, 0.3755, 0.4066], ["As", 0.8797, 0.1171, 0.4083], ["As", 0.6303, 0.8651, 0.3996], ["As", 0.8901, 0.6226, 0.4076], ["Al", 0.9876, 0.2452, 0.3576], ["Ga", 0.2463, 0.9916, 0.3546], ["Al", 0.0015, 0.7527, 0.3585], ["Ga", 0.2461, 0.4938, 0.359], ["Al", 0.5067, 0.2615, 0.3548], ["Ga", 0.7551, 0.9977, 0.3583], ["Al", 0.4982, 0.7469, 0.3564], ["Ga", 0.7548, 0.4979, 0.3603], ["As", 0.1246, 0.125, 0.3119], ["As", 0.3754, 0.375, 0.3119], ["As", 0.1246, 0.625, 0.3119], ["As", 0.3754, 0.875, 0.3119], ["As", 0.6246, 0.125, 0.3119], ["As", 0.8754, 0.375, 0.3119], ["As", 0.6246, 0.625, 0.3119], ["As", 0.8754, 0.875, 0.3119], ["Al", 0.0, 0.0, 0.2674], ["Ga", 0.25, 0.25, 0.2674], ["Al", 0.0, 0.5, 0.2674], ["Ga", 0.25, 0.75, 0.2674], ["Al", 0.5, 0.0, 0.2674], ["Ga", 0.75, 0.25, 0.2674], ["Al", 0.5, 0.5, 0.2674], ["Ga", 0.75, 0.75, 0.2674], ["As", 0.1246, 0.375, 0.2228], ["As", 0.3754, 0.125, 0.2228], ["As", 0.1246, 0.875, 0.2228], ["As", 0.3754, 0.625, 0.2228], ["As", 0.6246, 0.375, 0.2228], ["As", 0.8754, 0.125, 0.2228], ["As", 0.6246, 0.875, 0.2228], ["As", 0.8754, 0.625, 0.2228], ["Al", 0.0, 0.25, 0.1782], ["Ga", 0.25, 0.0, 0.1782], ["Al", 0.0, 0.75, 0.1782], ["Ga", 0.25, 0.5, 0.1782], ["Al", 0.5, 0.25, 0.1782], ["Ga", 0.75, 0.0, 0.1782], ["Al", 0.5, 0.75, 0.1782], ["Ga", 0.75, 0.5, 0.1782], ["As", 0.1246, 0.125, 0.1337], ["As", 0.3754, 0.375, 0.1337], ["As", 0.1246, 0.625, 0.1337], ["As", 0.3754, 0.875, 0.1337], ["As", 0.6246, 0.125, 0.1337], ["As", 0.8754, 0.375, 0.1337], ["As", 0.6246, 0.625, 0.1337], ["As", 0.8754, 0.875, 0.1337], ["Al", 0.9975, 0.0038, 0.09], ["Ga", 0.2515, 0.2499, 0.0882], ["Al", 0.0007, 0.4987, 0.0863], ["Ga", 0.2493, 0.7513, 0.0894], ["Al", 0.4937, 0.0054, 0.0875], ["Ga", 0.7478, 0.2546, 0.0889], ["Al", 0.4998, 0.4993, 0.0906], ["Ga", 0.7517, 0.7482, 0.0883], ["As", 0.1233, 0.3657, 0.0422], ["As", 0.3751, 0.1327, 0.0375], ["As", 0.1176, 0.8761, 0.0461], ["As", 0.3807, 0.6264, 0.0474], ["As", 0.6187, 0.3772, 0.0437], ["As", 0.883, 0.1399, 0.0451], ["As", 0.6189, 0.8749, 0.0449], ["As", 0.8784, 0.6279, 0.0383], ["Al", 0.0199, 0.2307, 0.9909], ["Ga", 0.2193, 0.0189, 0.0015], ["Al", 0.9764, 0.7875, 0.9962], ["Ga", 0.2653, 0.486, 0.0054], ["Al", 0.4792, 0.2854, 0.9928], ["Ga", 0.7608, 0.0006, 0.0108], ["Al", 0.5201, 0.7298, 0.9999], ["Ga", 0.7235, 0.5204, 0.9995], ["O", 0.0668, 0.9425, 0.7762], ["O", 0.2639, 0.4487, 0.5371], ["O", 0.3047, 0.7432, 0.4984], ["O", 0.993, 0.0655, 0.6206], ["Al", 0.1196, 0.3595, 0.7612], ["Al", 0.2946, 0.6786, 0.8432], ["Y", 0.08, 0.9733, 0.9179], ["N", 0.2296, 0.3514, 0.7199], ["Al", 0.6654, 0.6787, 0.9163], ["Y", 0.4396, 0.1515, 0.591], ["O", 0.8547, 0.5602, 0.5824], ["Y", 0.5837, 0.1385, 0.6961], ["O", 0.8258, 0.4481, 0.8515], ["O", 0.965, 0.3223, 0.9545], ["N", 0.925, 0.6426, 0.8027], ["Al", 0.3773, 0.8807, 0.5034], ["O", 0.146, 0.4751, 0.7986], ["O", 0.2868, 0.9835, 0.5347], ["Al", 0.0277, 0.7024, 0.8439], ["O", 0.6015, 0.0876, 0.4628], ["O", 0.8607, 0.8844, 0.9803], ["O", 0.3601, 0.219, 0.5263], ["Al", 0.2479, 0.2111, 0.6919], ["Al", 0.5706, 0.9034, 0.8806], ["Y", 0.7992, 0.6408, 0.7379], ["Al", 0.813, 0.9788, 0.7554], ["O", 0.9299, 0.2666, 0.6746], ["Al", 0.8697, 0.9096, 0.5271], ["O", 0.5376, 0.6552, 0.8872], ["O", 0.604, 0.8738, 0.8274], ["Al", 0.9928, 0.521, 0.5613], ["O", 0.5614, 0.2583, 0.6328], ["O", 0.074, 0.6982, 0.736], ["O", 0.0756, 0.3401, 0.8655], ["O", 0.0566, 0.7724, 0.95], ["Y", 0.5149, 0.5024, 0.8336], ["O", 0.7652, 0.1113, 0.6723], ["O", 0.453, 0.4149, 0.7775], ["O", 0.4313, 0.9292, 0.894], ["O", 0.2864, 0.8327, 0.7428], ["Y", 0.7475, 0.4682, 0.5225], ["O", 0.165, 0.2586, 0.6457], ["Al", 0.0671, 0.0815, 0.7521], ["N", 0.0662, 0.586, 0.8825], ["Al", 0.6368, 0.8268, 0.7061], ["O", 0.5812, 0.6859, 0.5667], ["O", 0.3137, 0.6587, 0.5736], ["N", 0.6743, 0.7032, 0.6683], ["O", 0.767, 0.806, 0.5028], ["O", 0.7416, 0.4523, 0.9471], ["O", 0.1655, 0.7157, 0.8116], ["O", 0.0847, 0.2187, 0.7827], ["Al", 0.3651, 0.4303, 0.7338], ["O", 0.6694, 0.0457, 0.7645], ["O", 0.3485, 0.5884, 0.7234], ["Al", 0.8303, 0.2075, 0.7118], ["O", 0.391, 0.405, 0.9774], ["O", 0.3664, 0.7713, 0.6607], ["Y", 0.0561, 0.4199, 0.6679], ["Al", 0.6593, 0.1418, 0.9163], ["O", 0.0288, 0.8449, 0.8622], ["O", 0.095, 0.1031, 0.9744], ["N", 0.4192, 0.6852, 0.8085], ["O", 0.901, 0.8694, 0.578], ["O", 0.2191, 0.5657, 0.9568], ["O", 0.1528, 0.6009, 0.4729], ["Al", 0.3602, 0.3613, 0.5029], ["Al", 0.0228, 0.2184, 0.8367], ["O", 0.7468, 0.2766, 0.5011], ["O", 0.7741, 0.8414, 0.7335], ["Al", 0.5675, 0.744, 0.8017], ["O", 0.7153, 0.2669, 0.8899], ["O", 0.2497, 0.9424, 0.9509], ["O", 0.9193, 0.6057, 0.6737], ["Al", 0.0486, 0.6975, 0.68], ["Al", 0.2098, 0.3531, 0.581], ["O", 0.6985, 0.2722, 0.7292], ["N", 0.8014, 0.2422, 0.5921], ["O", 0.8726, 0.2139, 0.826], ["Al", 0.7644, 0.3133, 0.8376], ["O", 0.9514, 0.4839, 0.5078], ["Y", 0.9243, 0.4518, 0.9104], ["Al", 0.6183, 0.0162, 0.5124], ["Al", 0.2271, 0.6162, 0.5245], ["Y", 0.3292, 0.9516, 0.6855], ["O", 0.1571, 0.1284, 0.4712], ["O", 0.2662, 0.7387, 0.8962], ["O", 0.6758, 0.6336, 0.8088], ["O", 0.0734, 0.421, 0.5937], ["O", 0.5711, 0.24, 0.9499], ["O", 0.5368, 0.8797, 0.516], ["Al", 0.7404, 0.1793, 0.5459], ["N", 0.4593, 0.5383, 0.6461], ["O", 0.7986, 0.6442, 0.8917], ["O", 0.1781, 0.0846, 0.7134], ["Al", 0.681, 0.0084, 0.8183], ["Al", 0.2339, 0.129, 0.5197], ["Y", 0.4033, 0.559, 0.9268], ["O", 0.5413, 0.7683, 0.746], ["O", 0.0175, 0.8379, 0.6637], ["Al", 0.8003, 0.5896, 0.6356], ["Al", 0.3896, 0.7162, 0.753], ["O", 0.6724, 0.8372, 0.9161], ["O", 0.0593, 0.0787, 0.857], ["Al", 0.146, 0.8139, 0.7665], ["O", 0.5194, 0.4274, 0.897], ["O", 0.9115, 0.0926, 0.7389], ["Al", 0.3485, 0.847, 0.9268], ["N", 0.6418, 0.6234, 0.4786], ["Al", 0.0053, 0.9015, 0.6149], ["O", 0.6381, 0.0496, 0.8713], ["Al", 0.9507, 0.9689, 0.845], ["Al", 0.4584, 0.3725, 0.6491], ["Al", 0.1538, 0.4696, 0.8551], ["O", 0.649, 0.3627, 0.8065], ["O", 0.1617, 0.2022, 0.5636], ["O", 0.2424, 0.0441, 0.6222], ["O", 0.8875, 0.984, 0.8975], ["O", 0.7156, 0.0468, 0.9548], ["Al", 0.8041, 0.5971, 0.8384], ["O", 0.4217, 0.7509, 0.9599], ["Y", 0.4644, 0.5276, 0.5716], ["Al", 0.8704, 0.1645, 0.6343], ["O", 0.6288, 0.6436, 0.9724], ["Al", 0.6069, 0.551, 0.6765], ["O", 0.9895, 0.9498, 0.4971], ["O", 0.3872, 0.1407, 0.6805], ["O", 0.0083, 0.4549, 0.7378], ["O", 0.6233, 0.4127, 0.568], ["Al", 0.6026, 0.3826, 0.7526], ["N", 0.7142, 0.4625, 0.6491], ["O", 0.7701, 0.033, 0.5252], ["O", 0.5481, 0.9383, 0.6826], ["Al", 0.1261, 0.1406, 0.6139], ["O", 0.3818, 0.9417, 0.4554], ["O", 0.5873, 0.1239, 0.5509], ["N", 0.1677, 0.6136, 0.6525], ["O", 0.4757, 0.4646, 0.5023], ["Al", 0.2782, 0.9308, 0.5876], ["O", 0.481, 0.3559, 0.7039], ["O", 0.3033, 0.5255, 0.8628], ["Al", 0.6359, 0.3656, 0.9222], ["Al", 0.1425, 0.6649, 0.9246], ["O", 0.8305, 0.9617, 0.8111], ["O", 0.3559, 0.3424, 0.6059], ["Al", 0.3269, 0.6213, 0.6682], ["Y", 0.5277, 0.7871, 0.6237], ["O", 0.4291, 0.9408, 0.5999], ["Al", 0.6273, 0.7441, 0.5188], ["Al", 0.1791, 0.6867, 0.6009], ["O", 0.3232, 0.3493, 0.4524], ["O", 0.0972, 0.6344, 0.5567], ["Al", 0.7916, 0.9244, 0.9321], ["Al", 0.6912, 0.3452, 0.6128], ["O", 0.1542, 0.8425, 0.596], ["Al", 0.0465, 0.5765, 0.772], ["O", 0.6448, 0.5236, 0.7313]]}, "definitions": "The barrier for holes is the channel's valence edge less the insulator's, and that for electrons is the insulator's conduction edge less the channel's. By our own rule, the glass's valence edge passes over one filled level for every 20 anions, which in oxides usually puts it 0.2 to 0.7 eV under the highest, and with nitrogen can put it further. Its conduction edge passes over up to as many empty levels that are spread over fewer than ten atoms.", "run_times": ["r²SCAN and HSE06 on the channel's crystal in our DFT code (8 atoms): 41 s on 16 vCPUs (AMD EPYC).", "melt, quench and vibrations of the glass with PET-MAD, 6 runs (119 atoms): 2,649 to 3,465 s each on 4 vCPUs (AMD EPYC).", "r²SCAN relaxation of the glass in our DFT code, 6 runs (119 atoms): 105 to 296 s each on 16 vCPUs (AMD EPYC, Intel Xeon).", "levels of the glass in our DFT code, once with HSE06 and twice with dielectric-dependent PBE0, 6 runs (119 atoms): 175 to 276 s each on 16 vCPUs (AMD EPYC, Intel Xeon).", "melt and quench of the insulator on the channel with PET-MAD, 10 runs (245 atoms): 1,083 to 1,680 s each on 16 vCPUs (AMD EPYC).", "r²SCAN relaxation of the stack in our DFT code, 10 runs (245 atoms): 152 to 309 s each on 16 vCPUs (AMD EPYC, Intel Xeon)."]}